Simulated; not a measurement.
{"formula": "Ba3CoMn2O9", "space_group": "C2/m", "property": "dielectric response", "method": {"name": "r²SCAN+U (U = 2.3 eV on Co and 1.7 eV on Mn) finite displacements for the vibrations and the Born charges, by forces and Berry phases, and PBEsol+U (U = 3.32 eV on Co and 3.9 eV on Mn) perturbation theory for the electronic permittivity, at 0 K, in its magnetic order", "program": "dft", "known_error": "In our tests on magnetic insulators, nearly all with a U, PBEsol's electronic permittivity on its own structures was typically 17% above the measured one (17 crystals, whose mean errors ran from 5 to 40%), and in CrN, where it stood in as it does here, both permittivities were about 35% above those of one measured film."}, "notes": ["The indices and the reflectance, at normal incidence, hold well below the gap and above the vibrations, and the polarisability is by Clausius and Mossotti's relation. A single permittivity is a mean over directions, and the single index and the reflectance follow from the mean electronic permittivity. The principal indices are listed lowest first, and the birefringence is their spread.", "Tensors have x along a and y in the plane of a and b, and a Born tensor is that of the atom at its site's listed position, with a row for each direction of the field. An element's sites are numbered in the structure's order.", "The listed frequencies are harmonic, at Γ and transverse, with each degenerate set given once. Stability away from Γ wasn't calculated.", "The remaining notes are on the crystal's structure and ground state.", "In our tests on oxides, the gap in r²SCAN with a U missed measured ones by 0.5 eV on average, and was about as often too wide as too narrow.", "r²SCAN+U can choose the wrong magnetic order, or give one to a crystal that really has none.", "With a U, an order of the d orbitals can distort a crystal far more than it really does."], "caution": "Some of these results are doubtful; see the notes after them.", "structure": {"cell": {"a": 9.809, "b": 5.651, "c": 7.68, "beta": 114.92}, "sites": [["Ba", "2a", 0, 0, 0], ["Ba", "4i", 0.2188, 0, 0.6539], ["Co", "2d", 0, 0.5, 0.5], ["Mn", "4i", 0.38, 0, 0.1443], ["O", "2b", 0, 0.5, 0], ["O", "4e", 0.25, 0.25, 0], ["O", "4i", 0.2937, 0, 0.3241], ["O", "8j", 0.0142, 0.2816, 0.3272]], "relaxed_in": "r²SCAN+U (U = 2.3 eV on Co and 1.7 eV on Mn)", "starting_structure": "a guess, made by putting other elements into another crystal's structure, and relaxing or resizing it with learned potentials"}, "values": {"static_permittivity": 21.0, "electronic_permittivity": 6.54, "ionic_permittivity": 14.4, "refractive_index": 2.56, "principal_refractive_indices": [2.399, 2.401, 2.848], "birefringence": 0.449, "reflectance_below_the_gap": 0.192, "electronic_polarisability_Å3_per_formula_unit": 29.9, "static_permittivity_tensor": [[17.1, 0, 0.1], [0, 17.1, 0], [0.1, 0, 28.7]], "electronic_permittivity_tensor": [[5.77, 0, -0.09], [0, 5.76, 0], [-0.09, 0, 8.11]], "born_charges_e": [{"site": "Ba1", "mean": 3.17, "tensor": [[3.35, 0, 0.03], [0, 3.34, 0], [0.01, 0, 2.8]]}, {"site": "Ba2", "mean": 2.89, "tensor": [[3.0, 0, -0.01], [0, 3.04, 0], [-0.01, 0, 2.64]]}, {"site": "Co", "mean": 2.77, "tensor": [[1.35, 0, -0.22], [0, 1.65, 0], [-0.4, 0, 5.29]]}, {"site": "Mn", "mean": 4.81, "tensor": [[4.16, 0, -0.04], [0, 4.12, 0], [0.08, 0, 6.17]]}, {"site": "O1", "mean": -2.88, "tensor": [[-4.12, 0, 1.61], [0, -1.5, 0], [2.12, 0, -3.01]]}, {"site": "O2", "mean": -2.86, "tensor": [[-2.14, 1.15, -0.79], [1.14, -3.46, 1.39], [-1.11, 1.94, -2.99]]}, {"site": "O3", "mean": -2.12, "tensor": [[-2.36, 0, 0.2], [0, -1.25, 0], [-0.07, 0, -2.76]]}, {"site": "O4", "mean": -2.12, "tensor": [[-1.48, 0.46, -0.04], [0.45, -2.09, 0.05], [0.13, -0.19, -2.8]]}], "infrared_active_frequencies_cm-1": [83, 102, 103, 111, 151, 154, 157, 158, 196, 276, 278, 303, 335, 338, 357, 386, 431, 435, 440, 448, 476, 513, 530, 571, 580, 631, 705], "permittivity_that_each_adds": [1.25, 0.02, 0.01, 1.91, 1.99, 2.17, 0.24, 0.0, 0.0, 0.29, 0.49, 0.05, 0.23, 0.24, 1.07, 1.7, 0.2, 0.1, 0.09, 0.0, 0.73, 0.67, 0.63, 0.12, 0.12, 0.04, 0.06], "other_optical_frequencies_cm-1": [102, 112, 114, 228, 232, 261, 325, 357, 408, 419, 432, 513, 533, 583, 651], "highest_polar_longitudinal_frequency_cm-1": 726}, "ground_state": {"method": "r²SCAN+U", "program": "dft", "energy_above_hull_meV_per_atom": 0, "magnetic_order": "antiferromagnetic"}, "notes_on_the_results": {"notes": ["Perturbation theory here doesn't take r²SCAN with spin, so the electronic permittivity is PBEsol+U's, on the same structure. HSE06 gave no electronic permittivity. The response to a field didn't converge with the k-points of our usual mesh, and no finer one was run. So PBEsol stood in for HSE06, with a U of 3.32 eV on Co and 3.9 eV on Mn. In our tests PBEsol+U's value was 8 to 34% above HSE06's in seven magnets, and 81% in one with a narrow gap, so it doesn't compare well with another crystal's in HSE06.", "Of the 14.4 that the ions add to the mean permittivity, 2.17 comes from the vibration at 154 cm⁻¹ (kinetic energy 44% Ba, 29% O, 17% Mn and 10% Co), 1.99 from that at 151 cm⁻¹ (40% Ba, 29% O, 19% Co and 12% Mn) and 1.91 from that at 111 cm⁻¹ (62% Ba, 19% O and 11% Mn). The lowest vibration that adds 0.1 or more is at 83 cm⁻¹ (81% Ba), and adds 1.25. The polar vibrations' mean frequency, weighted by what each adds and taken over inverse squares, is 159 cm⁻¹.", "The lowest optical vibration's kinetic energy is 81% Ba, and the highest one's 88% O.", "With so narrow a gap the electronic permittivity can be far off.", "The structure's symmetry forbids piezoelectricity.", "For comparison, the crystal was relaxed again and calculated wholly in PBEsol, with a U of 3.32 eV on Co and 3.9 eV on Mn. Its volume there is 1.9% smaller. Its gap on the k-mesh is then 0.82 eV. That gives a mean electronic permittivity of 6.60 and a static one of 22.1, with the lowest vibration at 75 cm⁻¹. That relaxation, and any run in PBEsol with phonons or Berry phases, count in this record's times, but not in its values.", "A separate calculation in HSE06, on the structure that is given, and free to go on to a finer k-mesh, gave a mean electronic permittivity of 5.43.", "The remaining notes are on the crystal's structure and ground state.", "The crystal's structure is within 0.1 Å of space group R-3m.", "The crystal's relaxation began in space group R-3m with 15 atoms in the primitive cell, and didn't keep that symmetry."]}, "run_times": {"this_property": ["r²SCAN+U finite-difference Γ-point phonons with their ground state (30 atoms, 50 k-points, spin-polarised): 40 min on 16 vCPUs (Intel Xeon).", "r²SCAN+U single point with Berry-phase polarisation, 28 runs (30 atoms, 5×5×5 k-mesh, spin-polarised): 49 s to 3.2 min each on 16 vCPUs, summing to 57 min.", "HSE06 single point (30 atoms, 15 k-points, spin-polarised): 7.4 min on 16 vCPUs (Intel Xeon).", "HSE06 DFPT permittivity and Born charges with their ground state (30 atoms, 15 k-points, spin-polarised): 65 min on 32 vCPUs (Intel Xeon).", "PBEsol+U single point, 2 runs (30 atoms, 30 k-points, spin-polarised): 25 to 45 s each on 4 vCPUs (Intel Xeon).", "PBEsol+U single point, 2 runs (30 atoms, 120 k-points, spin-polarised): 32 to 35 s each on 16 vCPUs (Intel Xeon).", "PBEsol+U search for the lowest filling of the orbitals (30 atoms, 9 k-points, spin-polarised, light settings): 2.4 min on 4 vCPUs (Intel Xeon).", "PBEsol+U single point with band energies, 4 runs (30 atoms, 120 k-points, spin-polarised): from 29 s (bands at 106 k-points) to 54 s (bands at 38 k-points) on 16 vCPUs, summing to 2.7 min.", "PBEsol+U DFPT permittivity and Born charges with their ground state (30 atoms, 72 k-points, further k-points of its own for the field's response, spin-polarised): 5.2 min on 16 vCPUs (Intel Xeon).", "PBEsol+U relaxation, 2 runs (30 atoms, spin-polarised): 31 s (120 k-points, 2 steps) and 55 s (50 k-points, 8 steps) on 16 vCPUs (Intel Xeon).", "PBEsol+U DFPT Γ-point phonons, permittivity and Born charges with their ground state (30 atoms, 72 k-points, further k-points of its own for the field's response, spin-polarised): 11 min on 16 vCPUs (Intel Xeon).", "Together these used 69 vCPU-hours."]}}